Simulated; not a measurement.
{"formula": "MoPt3Si4", "space_group": "Pnma", "property": "optical response and colour of a metal", "method": {"name": "r²SCAN", "program": "dft", "known_error": "In our tests on 21 metals, its reflectance near 633 nm missed the measured one by 4 percentage points in the median, but by 19 to 28 in copper, TiN and AuAl₂, and in an earlier test by 38 in VN."}, "notes": ["The spectrum is that of independent particles, without local fields or spin–orbit coupling. The free electrons' damping isn't calculated, but taken as 0.1 eV. The transitions between bands are smeared by 0.1 eV, and their lifetimes, which would smooth peaks and dips, are left out.", "A reflectance is a flat surface's at normal incidence, and the colour is that of its mirror reflection in daylight. They and ε are means over polarisations. The film is free-standing and has that mean ε, and the sunlight is AM1.5G. The sphere is far smaller than the wavelength, and a value for a range is a mean over photon energy.", "The lowest plasmon is taken as the first energy at which ε₁ rises through zero with an ε₂ under 2, or under 5 if that zero is sharp. The strongest peak of energy loss can lie far higher. Over 8 eV ε₁ often grazes zero, so the plasmon can be many eV wide, and another zero could have counted. Its energy hasn't been tested against measurement."], "values": {"unscreened_plasma_energy_of_free_electrons_eV": 3.19, "least_unscreened_plasma_energy_over_polarisations_eV": 2.22, "polarisation_of_plasmon_and_onset": "along b", "lowest_plasmon_eV": 21.19, "interband_onset_eV": null, "reflectance_percent": {"450 nm": 45, "550 nm": 43, "633 nm": 44, "650 nm": 43}, "permittivity_at_633_nm": {"ε1": 14, "ε2": 15}, "interband_ε2": {"0.5 eV": 39, "0.75 eV": 26, "1 eV": 16, "1.25 eV": 10, "1.5 eV": 11, "2 eV": 15, "3 eV": 16, "5 eV": 14}, "colour_CIELAB": {"L*": 72, "a*": 2, "b*": -1, "C*": 2}, "sunlight_absorbed_by_an_opaque_piece_percent": 54, "daylight_through_a_10_nm_film_percent": 28, "width_of_hyperbolic_range_eV": 0.0, "absorption_of_a_small_sphere_in_water_um2_per_um3": {"400 to 700 nm": 8.5, "700 to 1350 nm": 6.0}, "mean_interband_ε2_from_800_to_2500_nm": 19}, "structure": {"cell": {"a": 5.531, "b": 3.499, "c": 24.442}, "sites": [["Mo", "4c", 0.0042, 0.25, 0.2102], ["Pt", "4c", 0.496, 0.25, 0.5484], ["Pt", "4c", 0.5025, 0.25, 0.1694], ["Pt", "4c", 0.496, 0.25, 0.9258], ["Si", "4c", 0.1597, 0.25, 0.1097], ["Si", "4c", 0.1802, 0.25, 0.8542], ["Si", "4c", 0.1793, 0.25, 0.4806], ["Si", "4c", 0.168, 0.25, 0.7256]], "relaxed_in": "r²SCAN", "starting_structure": "a measured one from the Crystallography Open Database"}, "ground_state": {"method": "r²SCAN", "program": "dft", "energy_above_hull_meV_per_atom": 0, "magnetic_order": "none"}, "notes_on_the_results": {"notes": ["The free electrons' plasma energy is 3.19 eV (3.2 along a, 3.9 along b and 2.2 along c). The plasmon is given for light polarised along b, where the crystal conducts best. That polarisation's ε₁ first rises through zero at 1.24 eV, but with an ε₂ of 10 that is too damped to count as a plasmon. The lowest zero that is sharp, or has little loss, is the plasmon at 21.19 eV.", "Up to 8 eV, the mean ε₂ of the transitions between bands has a local peak of 17 at 3.2 eV. For light polarised along b, the ε₂ of the transitions between bands is already over 1 at 0.3 eV, the lowest energy that is looked at, so no onset is given. A clear window, in which it stays under 1 just above the plasmon, is looked for only where the plasmon lies under 5 eV.", "At 633 nm, depending on the polarisation, it reflects 43% along a, 41% along b and 47% along c, a contrast of 7 points by the unrounded values.", "Between 0.5 and 5 eV, a small sphere of it in water absorbs with its most prominent peak at 1.20 eV, where its cross-section for each volume is 7.8 μm² per μm³ and ε is −1.4 + 11i for the polarisation that absorbs most. By 5 eV that cross-section has risen further, to 36. The sphere's plasmon needs ε₁ near −3.5 and a small ε₂.", "From 4.76 eV to 6.70 eV, ε₁ is negative for one polarisation and positive for another, and that is the widest of several such stretches. But to count as hyperbolic it has to be larger in size than ε₂ in both, and no such range is 0.05 eV wide. Within that stretch it comes nearest at 5.12 eV, where ε is 2.2 + 14i along a, −1.9 + 13i along b and 0.69 + 12i along c."]}, "run_times": {"this_property": ["r²SCAN single point with independent-particle optics (32 atoms, 140 k-points, 224 empty bands): 2.3 h on 16 vCPUs (AMD EPYC)."]}}